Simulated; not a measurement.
{"formula": "SrMg3Ag", "space_group": "P2_1/m", "property": "orbital make-up of the electronic states", "method": {"name": "r²SCAN, with Löwdin's projections of the states", "program": "our DFT code", "known_error": "In our tests on 61 crystals, our DFT code and VASP agreed within 0.05 eV on a centre and 1 point on a share nine times in ten, but another choice of orbitals often changes a share by 10 to 60% of itself, and typically moves a centre by 0.1 eV, or by 0.3 for an early metal's d and 0.7 for a metal's p."}, "notes": ["Our DFT code projects the states on free atoms' orbitals, made orthogonal by Löwdin's method, and our own script averages over energy, so counts and shares are approximate.", "A shell's centre is the mean energy of the middle 80% of its filled states, over all its element's atoms, and its marks are the means around their 10% and 90% points. Its count includes its share of the bonds, so a formally empty shell has one too.", "Energies are from the Fermi level, and states are counted down to −12 eV. A shell may have gaps between its marks, so its centre is a mean and needn't be a level. Weight in a distant band can pull a mark far out, and the centre too.", "Densities of states are of both spins, and are converged to about 5%, except beside narrow peaks and in dips. Those at the Fermi level are averaged over about 0.1 eV, so beside a steep edge they take in its tail.", "The empty d shell of Sr is projected on for the shares, and not for the counts.", "The d shell of Sr is wide enough to take in part of the neighbours' states, so its weight at the Fermi level can be too high."], "caution": "Some of these results are doubtful; see the notes after them.", "values": {"filled_shells": {"Ag 4d": {"electrons_per_atom": 9.9, "centre_eV": -5.24, "lower_mark_eV": -5.5, "upper_mark_eV": -4.8}}, "states_at_the_fermi_level_per_eV_per_atom": 0.52, "mean_states_per_eV_per_atom_in_ranges_from_the_fermi_level": {"−1.5 to 0 eV": 0.43, "−0.3 to 0 eV": 0.51, "0 to 0.3 eV": 0.53, "0 to 1.5 eV": 0.47}, "shares_at_the_fermi_level_percent": {"Sr 4d": 33, "Ag 4d": 1, "the rest": 66}, "states_at_the_fermi_level_per_eV_per_atom_of_its_element": {"Sr 4d": 0.84, "Ag 4d": 0.027}}, "structure": {"cell": {"a": 5.944, "b": 6.168, "c": 7.717, "beta": 112.57}, "sites": [["Sr", "2e", 0.2031, 0.25, 0.136], ["Mg", "2e", 0.6621, 0.25, 0.6141], ["Mg", "4f", 0.2195, 0.0058, 0.6922], ["Ag", "2e", 0.612, 0.25, 0.9648]], "relaxed_in": "r²SCAN", "starting_structure": "a calculated one from the Alexandria database"}, "ground_state": {"method": "r²SCAN", "program": "our DFT code", "energy_above_hull_meV_per_atom": 50, "magnetic_order": "none"}, "notes_on_the_results": {"notes": ["Within 1.5 eV of the Fermi level the density of states, per eV and atom and averaged over about 0.1 eV, is highest (0.55) at +0.10 eV. Within 1.5 eV of the Fermi level it is lowest (0.35) at −1.35 eV.", "The rest of the states lies in shells that aren't named, such as most elements' outer s, or in no orbital, as between the atoms. At the Fermi level it is so large that the named shells are a poor description. Most metals' empty p shells aren't projected on, so their neighbours' counts and shares take in part of that weight."]}, "run_times": {"this_property": ["Our DFT code, r²SCAN single point with density of states, 2 runs (10 atoms, 210 k-points, 1,188-point k-mesh for the density of states): 37 to 42 s each on 16 vCPUs (AMD EPYC).", "Of these, the runs added for the analysis of the shells (methods run: r²SCAN) used 11 vCPU-minutes.", "Of these, the runs added for the analysis of the Fermi level (methods run: r²SCAN) used 9.9 vCPU-minutes.", "A calculation may also rest on runs that weren't added for it."]}}